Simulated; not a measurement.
{"formula": "TaN", "space_group": "Fm-3m", "property": "orbital make-up of the electronic states", "method": {"name": "r²SCAN, with Löwdin's projections of the states", "program": "our DFT code", "known_error": "In our tests on 61 crystals, our DFT code and VASP agreed within 0.05 eV on a centre and 1 point on a share nine times in ten, but another choice of orbitals often changes a share by 10 to 60% of itself, and typically moves a centre by 0.1 eV, or by 0.3 for an early metal's d and 0.7 for a metal's p."}, "notes": ["Our DFT code projects the states on free atoms' orbitals, made orthogonal by Löwdin's method, and our own script averages over energy, so counts and shares are approximate.", "A shell's centre is the mean energy of the middle 80% of its filled states, over all its element's atoms, and its marks are the means around their 10% and 90% points. Its count includes its share of the bonds, so a formally empty shell has one too.", "What a shell has below the lowest energy that is counted, as in the 2s bands of N, O and F, is left out, so its count can be short.", "Energies are from the Fermi level, and states are counted down to −12 eV. A shell may have gaps between its marks, so its centre is a mean and needn't be a level. Weight in a distant band can pull a mark far out, and the centre too.", "Densities of states are of both spins, and are converged to about 5%, except beside narrow peaks and in dips. Those at the Fermi level are averaged over about 0.1 eV, so beside a steep edge they take in its tail.", "The rest of the states lies in shells that aren't named, such as most elements' outer s, or in no orbital, as between the atoms. Most metals' empty p shells aren't projected on, so their neighbours' counts and shares take in part of that weight.", "These states are calculated without spin–orbit coupling, which would split Ta 5d."], "structure": {"cell": {"a": 4.396}, "sites": [["Ta", "4a", 0, 0, 0], ["N", "4b", 0.5, 0.5, 0.5]], "relaxed_in": "r²SCAN", "starting_structure": "a calculated one from the Materials Project"}, "values": {"filled_shells": {"Ta 5d": {"electrons_per_atom": 3.4, "centre_eV": -4.89, "lower_mark_eV": -8.7, "upper_mark_eV": -0.6}, "N 2p": {"electrons_per_atom": 4.2, "centre_eV": -7.11, "lower_mark_eV": -9.1, "upper_mark_eV": -3.9}}, "states_at_the_fermi_level_per_eV_per_atom": 0.37, "mean_states_per_eV_per_atom_in_ranges_from_the_fermi_level": {"−1.5 to 0 eV": 0.34, "−0.3 to 0 eV": 0.37, "0 to 0.3 eV": 0.39, "0 to 1.5 eV": 0.5}, "shares_at_the_fermi_level_percent": {"Ta 5d": 79, "N 2p": 15, "the rest": 5}, "states_at_the_fermi_level_per_eV_per_atom_of_its_element": {"Ta 5d": 0.58, "N 2p": 0.11}}, "ground_state": {"method": "r²SCAN", "program": "our DFT code", "energy_above_hull_meV_per_atom": 397, "magnetic_order": "none"}, "notes_on_the_results": {"notes": ["Within 1.5 eV of the Fermi level the density of states, per eV and atom and averaged over about 0.1 eV, is highest (0.69) at the upper end of that range. Within 1.5 eV of the Fermi level it is lowest (0.29) at the lower end of that range.", "The remaining notes are on the crystal's structure and ground state.", "The crystal lies 397 meV per atom above another structure of this formula, a measured one (COD 2106407) in space group P-62m."]}, "run_times": {"this_property": ["Our DFT code, r²SCAN single point with density of states (2 atoms, 14×14×14 k-mesh, 26×26×26 k-mesh for the density of states): 4 s on 4 vCPUs (AMD EPYC)."]}}